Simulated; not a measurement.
{"material": "amorphous SiO₂/largely crystalline HfO₂ with an oxide layer of 75% Tc and 25% Ba", "family": "dipole layers between amorphous silica and largely crystalline hafnia", "design": {"dopant": "Tc", "codopant": "Ba", "share": 25}, "added_cations_1e14_per_cm2": {"Ba": 1.81, "Tc": 5.44}, "method": "Learned potentials made this structure. NEP89 quenched the two films, and PET-MAD relaxed them, and then, with every mass set to 25 u, melted the middle of the stack at 5000 K, held it at 3200 K for 4.5 ps, cooled it to 1400 K in 9 ps and then to 100 K, and relaxed it. r²SCAN at 500 eV (PAW, Γ point, dipole correction) then relaxed it for up to 12 steps, towards 0.12 eV/Å. Atoms tagged 0 stayed where the potentials put them, and those tagged 2 moved as one body. The undoped stacks' and crystalline oxides' values were calculated beforehand in the DFT code, with the same PAW files. A threshold shift is the vacuum step of a blank, which is the same stack with a layer of HfO₂, less this stack's. In trials with Tc alone, no chain of bonds joined the silica to the hafnia in 8 of 11 cells. The shift of such a cell is that of two separate faces with the oxide between them, and not of a bonded gate stack.", "check_against_measurements": "This method missed its check: for six elements, differences between mean shifts were 0.32 V off, where 0.25 was allowed and predicting no change gives 0.44. That supports a large change's direction, and not its size. The other quantities are unchecked. No measured shift was compared for Ba. No measured shift was compared for Tc.", "limits": "There is no silicon channel, gate metal or fixed charge, and the layer was put at the interface by hand. The potentials have no explicit long-range electrostatics. PET-MAD's energies favour large dipoles more than r²SCAN's do, so it probably exaggerates differences between layers. The slab's free faces can set its gap. The melt's height is fixed by an assumed volume for each oxide, which the added thickness mostly repeats.", "note": "This is one small glass. Its step scatters from glass to glass by 0.6 to 1.2 V, depending on the layer, so only the mean of many is a prediction. A state's shares are as the DFT code divides it among the atoms, and another division would give other shares.", "zero_of_the_shifts": "The blank only adds HfO₂ to HfO₂, which should shift nothing, yet its vacuum step lies 0.26 ± 0.05 V from that of the stack with no layer, for an unknown cause. So the zero of these shifts is unsure by about that much, and those from the blank were mostly more negative than the measured ones.", "r2SCAN": {"vacuum_step_hafnia_less_silica_eV": -1.368, "slab_gap_eV": 0.455, "highest_filled_state_shares": {"O": 0.91, "Si": 0.0, "Hf": 0.06, "Tc": 0.03, "Ba": 0.0}, "lowest_empty_state_shares": {"O": 0.48, "Si": 0.0, "Hf": 0.03, "Tc": 0.49, "Ba": 0.0}, "threshold_shift_V": -0.06, "largest_force_left_eV_per_angstrom": 0.694, "dopants": {"Ba": {"effective_coordination_number": 6.61, "oxygen_bond_angstrom": 2.733, "share_of_its_oxygens_on_Si": 0.2, "share_of_its_oxygens_on_Hf": 0.53}, "Tc": {"effective_coordination_number": 4.39, "oxygen_bond_angstrom": 1.76, "share_of_its_oxygens_on_Si": 0.0, "share_of_its_oxygens_on_Hf": 0.57}}, "Si_O_Si_bridges": 47, "oxygens_on_one_Si": 2, "O_O_bonds": 0}, "structure_from_the_learned_potentials": {"cell_angstrom": [10.5, 10.5, 32.0], "elements": "O Si Si Si O O O Si O O O Si Si O Si O Si Si Si O Si O O Si O O O Si Si O O O O O Si O O Si O O Si O O O O Si O O Si O O O O Si O Si O O O Si Si O O Si O O O O O O O O O O O O O O O Hf O O O Hf O O O Hf O O Hf O Hf O O O O Hf O O O Hf O O Hf O O Hf Hf Hf O O O Hf O Hf O O O O O Hf Hf Hf Hf O O O Hf Hf O O Hf O O O Hf Hf Hf O Hf O O O O O O O O O O O O O O O O O O O Tc O O Tc Tc Ba O Ba Tc O O Tc O O Tc", "tags": "0011110000011011100100011010011000111010011111001101010011111000110111101221211111121212122121112112222112212112212122121212211112221222112122211111111111111111111111111111111", "positions_angstrom": [[3.377, 3.662, 6.068], [4.443, 4.417, 7.052], [7.136, 6.553, 9.239], [3.256, 1.352, 13.703], [7.534, 7.003, 12.388], [1.468, 6.577, 12.16], [4.053, 10.207, 8.517], [3.452, 9.07, 7.514], [10.32, 10.194, 5.882], [0.429, 7.787, 7.165], [9.6, 4.135, 7.38], [3.492, 9.123, 12.296], [4.636, 0.096, 9.963], [0.727, 4.237, 5.424], [4.714, 3.901, 12.751], [3.595, 1.241, 10.424], [0.842, 7.938, 11.52], [1.226, 7.245, 8.513], [0.24, 4.218, 8.498], [3.488, 4.951, 13.069], [5.361, 7.169, 6.996], [0.87, 9.965, 8.336], [9.397, 2.346, 5.391], [8.298, 8.151, 11.498], [0.851, 1.192, 10.191], [4.699, 8.564, 6.61], [8.115, 1.972, 10.972], [9.644, 3.925, 5.793], [10.428, 0.563, 9.012], [1.873, 9.155, 11.932], [9.004, 0.01, 9.564], [4.219, 6.012, 6.929], [7.773, 5.666, 8.024], [6.551, 6.678, 6.004], [2.166, 1.857, 10.882], [4.742, 3.582, 11.152], [10.007, 3.692, 9.853], [0.819, 9.331, 6.836], [4.442, 2.494, 13.54], [2.749, 7.837, 8.352], [1.814, 3.294, 6.271], [8.178, 7.592, 9.951], [2.139, 1.63, 12.503], [3.796, 10.319, 13.369], [6.109, 4.732, 12.98], [3.06, 6.212, 12.135], [6.019, 4.172, 6.659], [0.948, 5.666, 8.61], [7.739, 0.455, 10.512], [6.221, 0.495, 9.89], [9.992, 1.498, 7.758], [9.842, 8.266, 12.033], [1.41, 1.772, 5.86], [3.66, 4.21, 10.116], [2.364, 9.515, 6.386], [7.235, 5.285, 6.514], [3.829, 7.562, 12.638], [2.265, 3.42, 10.456], [0.701, 7.817, 9.926], [9.224, 3.215, 11.242], [7.132, 5.465, 11.934], [4.112, 3.984, 8.577], [5.928, 7.349, 8.524], [10.37, 1.303, 6.177], [6.507, 5.642, 10.424], [10.155, 2.722, 12.408], [1.483, 3.366, 7.869], [7.726, 9.697, 11.604], [4.445, 9.38, 11.008], [8.425, 4.54, 11.749], [3.422, 5.765, 10.587], [8.346, 4.826, 5.398], [10.388, 4.061, 21.053], [3.396, 5.294, 24.792], [10.395, 0.044, 24.789], [8.832, 1.391, 22.923], [6.894, 7.822, 24.601], [6.528, 8.688, 17.627], [8.389, 10.319, 16.329], [3.429, 7.946, 22.187], [3.175, 1.604, 21.357], [4.844, 7.301, 20.721], [5.375, 9.308, 22.443], [10.396, 3.82, 26.177], [5.142, 6.61, 22.995], [8.644, 2.527, 26.549], [8.642, 6.591, 23.027], [1.645, 1.157, 25.071], [5.146, 1.595, 22.978], [5.144, 7.779, 26.557], [3.396, 3.819, 26.174], [4.639, 6.766, 16.605], [5.147, 1.156, 25.071], [1.744, 0.368, 19.049], [1.621, 6.564, 22.943], [0.236, 5.2, 16.423], [3.394, 2.568, 24.588], [8.795, 0.184, 21.187], [10.252, 6.623, 20.975], [1.649, 4.967, 26.608], [3.395, 0.041, 24.786], [8.645, 6.412, 25.088], [1.644, 2.526, 26.542], [7.214, 6.587, 20.933], [1.638, 0.154, 21.091], [8.646, 10.223, 26.605], [10.396, 5.296, 24.796], [6.752, 7.848, 22.469], [10.394, 9.076, 26.184], [8.74, 5.329, 21.446], [3.441, 4.668, 21.152], [5.145, 2.526, 26.543], [10.388, 2.572, 24.59], [5.432, 5.391, 20.922], [5.146, 4.966, 26.607], [10.463, 8.06, 22.404], [10.386, 7.823, 24.602], [8.643, 7.78, 26.563], [6.217, 2.059, 17.42], [6.894, 2.57, 24.589], [7.218, 4.049, 20.931], [8.645, 1.16, 25.074], [6.974, 2.72, 22.464], [5.148, 6.408, 25.085], [6.897, 3.819, 26.176], [1.156, 1.334, 22.927], [8.442, 9.082, 22.344], [0.816, 10.155, 16.405], [4.942, 0.414, 21.284], [3.395, 9.075, 26.18], [6.897, 5.295, 24.793], [1.646, 10.222, 26.602], [1.555, 5.479, 21.152], [5.144, 10.222, 26.603], [1.643, 7.78, 26.555], [8.647, 4.968, 26.609], [2.13, 1.121, 17.278], [3.565, 3.13, 22.56], [6.896, 9.074, 26.183], [9.197, 8.101, 17.763], [1.646, 6.409, 25.085], [6.896, 0.042, 24.789], [3.393, 7.82, 24.6], [3.396, 9.615, 20.902], [4.763, 4.091, 16.169], [10.333, 1.625, 20.953], [5.378, 4.028, 22.578], [7.088, 5.479, 16.593], [5.318, 5.135, 18.826], [10.129, 7.899, 15.165], [9.21, 4.457, 18.543], [3.95, 0.281, 17.29], [5.339, 0.021, 19.284], [1.408, 7.531, 17.396], [1.407, 4.933, 18.956], [10.438, 9.502, 20.896], [5.133, 2.384, 19.911], [2.425, 1.419, 15.08], [8.265, 10.317, 19.196], [3.434, 2.559, 18.007], [10.44, 2.749, 22.469], [8.871, 3.806, 22.917], [1.542, 3.795, 22.721], [0.996, 8.422, 15.999], [5.473, 5.34, 17.049], [10.333, 1.098, 14.062], [2.351, 7.192, 20.627], [3.789, 8.338, 18.593], [0.235, 4.302, 17.836], [1.692, 9.149, 22.63], [2.309, 8.312, 14.946], [4.925, 1.574, 18.367], [6.953, 1.076, 21.245], [0.595, 2.627, 17.354], [8.082, 9.363, 17.711]]}, "structure_after_r2SCAN": {"cell_angstrom": [10.5, 10.5, 32.0], "elements": "O Si Si Si O O O Si O O O Si Si O Si O Si Si Si O Si O O Si O O O Si Si O O O O O Si O O Si O O Si O O O O Si O O Si O O O O Si O Si O O O Si Si O O Si O O O O O O O O O O O O O O O Hf O O O Hf O O O Hf O O Hf O Hf O O O O Hf O O O Hf O O Hf O O Hf Hf Hf O O O Hf O Hf O O O O O Hf Hf Hf Hf O O O Hf Hf O O Hf O O O Hf Hf Hf O Hf O O O O O O O O O O O O O O O O O O O Tc O O Tc Tc Ba O Ba Tc O O Tc O O Tc", "tags": "0011110000011011100100011010011000111010011111001101010011111000110111101221211111121212122121112112222112212112212122121212211112221222112122211111111111111111111111111111111", "positions_angstrom": [[3.377, 3.662, 6.068], [4.443, 4.417, 7.052], [7.154, 6.571, 9.229], [3.385, 1.367, 13.566], [7.612, 7.011, 12.382], [1.494, 6.557, 12.131], [4.053, 10.207, 8.517], [3.452, 9.07, 7.514], [10.32, 10.194, 5.882], [0.429, 7.787, 7.165], [9.6, 4.135, 7.38], [3.538, 9.105, 12.249], [4.66, 0.086, 9.94], [0.727, 4.237, 5.424], [4.797, 3.93, 12.707], [3.662, 1.267, 10.395], [0.869, 7.925, 11.52], [1.226, 7.245, 8.513], [0.24, 4.218, 8.498], [3.544, 4.944, 13.04], [5.361, 7.169, 6.996], [0.87, 9.965, 8.336], [9.397, 2.346, 5.391], [8.328, 8.175, 11.48], [0.898, 1.188, 10.162], [4.699, 8.564, 6.61], [8.087, 2.0, 10.935], [9.644, 3.925, 5.793], [10.428, 0.563, 9.012], [1.896, 9.146, 11.965], [9.027, 0.012, 9.6], [4.219, 6.012, 6.929], [7.773, 5.666, 8.024], [6.551, 6.678, 6.004], [2.217, 1.871, 10.821], [4.805, 3.631, 11.109], [10.032, 3.668, 9.857], [0.819, 9.331, 6.836], [4.567, 2.49, 13.431], [2.749, 7.837, 8.352], [1.814, 3.294, 6.271], [8.188, 7.636, 9.931], [2.214, 1.635, 12.435], [3.891, 10.33, 13.255], [6.178, 4.763, 12.958], [3.087, 6.202, 12.118], [6.019, 4.172, 6.659], [0.948, 5.666, 8.61], [7.749, 0.472, 10.518], [6.243, 0.464, 9.882], [9.992, 1.498, 7.758], [9.875, 8.316, 12.022], [1.41, 1.772, 5.86], [3.689, 4.238, 10.106], [2.364, 9.515, 6.386], [7.235, 5.285, 6.514], [3.843, 7.555, 12.643], [2.302, 3.441, 10.444], [0.712, 7.823, 9.93], [9.257, 3.18, 11.252], [7.222, 5.472, 11.923], [4.112, 3.984, 8.577], [5.928, 7.349, 8.524], [10.37, 1.303, 6.177], [6.582, 5.649, 10.428], [10.166, 2.575, 12.378], [1.483, 3.366, 7.869], [7.754, 9.718, 11.624], [4.444, 9.332, 10.934], [8.511, 4.538, 11.768], [3.453, 5.791, 10.569], [8.346, 4.826, 5.398], [11.367, 3.808, 20.503], [4.269, 5.029, 24.274], [11.268, -0.222, 24.271], [9.687, 1.156, 22.408], [7.768, 7.557, 24.084], [7.269, 8.407, 17.346], [8.816, 10.153, 15.813], [4.335, 7.707, 21.723], [4.056, 1.338, 20.872], [5.827, 7.12, 20.264], [6.241, 9.076, 21.972], [11.269, 3.555, 25.66], [6.005, 6.338, 22.486], [9.517, 2.262, 26.031], [9.53, 6.316, 22.467], [2.518, 0.892, 24.554], [6.032, 1.356, 22.45], [6.018, 7.514, 26.039], [4.269, 3.554, 25.656], [5.574, 6.648, 16.081], [6.02, 0.891, 24.554], [2.461, 0.118, 18.708], [2.518, 6.289, 22.438], [0.848, 4.954, 16.084], [4.267, 2.303, 24.07], [9.632, -0.081, 20.688], [11.188, 6.418, 20.474], [2.522, 4.702, 26.09], [4.268, -0.224, 24.268], [9.519, 6.147, 24.571], [2.518, 2.261, 26.024], [8.101, 6.338, 20.372], [2.526, -0.131, 20.687], [9.519, 9.958, 26.088], [11.269, 5.031, 24.278], [7.586, 7.58, 21.926], [11.268, 8.811, 25.666], [9.634, 5.11, 20.79], [4.319, 4.396, 20.675], [6.019, 2.26, 26.026], [11.261, 2.307, 24.073], [6.307, 5.145, 20.401], [6.019, 4.701, 26.089], [11.28, 7.805, 21.932], [11.26, 7.558, 24.085], [9.516, 7.515, 26.046], [6.762, 1.92, 16.823], [7.767, 2.305, 24.071], [8.094, 3.802, 20.44], [9.518, 0.894, 24.556], [7.84, 2.46, 21.949], [6.021, 6.143, 24.567], [7.77, 3.554, 25.659], [2.027, 1.075, 22.429], [9.25, 8.833, 21.821], [1.236, 10.047, 16.275], [5.81, 0.155, 20.761], [4.269, 8.81, 25.663], [7.771, 5.03, 24.276], [2.52, 9.957, 26.085], [2.481, 5.289, 20.663], [6.018, 9.956, 26.086], [2.516, 7.515, 26.038], [9.52, 4.703, 26.092], [2.675, 1.064, 17.01], [4.481, 2.867, 22.06], [7.769, 8.809, 25.665], [9.907, 7.906, 16.998], [2.519, 6.144, 24.568], [7.77, -0.224, 24.271], [4.266, 7.554, 24.082], [4.264, 9.35, 20.436], [5.47, 3.966, 15.718], [11.172, 1.425, 20.489], [6.269, 3.784, 22.083], [7.931, 5.171, 16.072], [6.141, 4.989, 18.317], [11.285, 7.759, 14.647], [9.983, 4.737, 18.476], [4.498, 0.237, 16.861], [6.048, -0.097, 18.733], [1.947, 7.411, 17.314], [2.298, 4.876, 18.442], [11.287, 9.284, 20.488], [5.973, 2.272, 19.411], [2.598, 1.423, 14.955], [9.16, 10.045, 18.678], [4.024, 2.489, 17.685], [11.346, 2.538, 21.943], [9.82, 3.561, 22.331], [2.386, 3.516, 22.287], [1.754, 8.372, 15.912], [6.31, 5.177, 16.536], [10.487, 0.628, 13.707], [3.357, 6.921, 20.114], [4.587, 8.176, 18.056], [0.904, 4.285, 17.606], [2.561, 8.84, 22.162], [3.35, 8.53, 15.334], [5.55, 1.501, 17.894], [7.807, 0.838, 20.701], [1.09, 2.549, 17.39], [8.778, 9.149, 17.196]]}, "run_times": ["melt and quench of 2 cells with the learned potential PET-MAD, 64 runs (175 atoms): 2,248 to 10,662 s each on 4 vCPUs (AMD EPYC, Intel Xeon).", "r²SCAN relaxation, 127 runs (175 atoms): 218 to 2,602 s each on 16 vCPUs (AMD EPYC, Intel Xeon).", "HSE06 single point, 2 runs (175 atoms): 895 to 1,028 s each on 16 vCPUs (AMD EPYC)."]}